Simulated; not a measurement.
{"material": "amorphous Dy₀.₈Mg₀.₂O₁.₄ on InP", "family": "amorphous insulators on silicon, germanium and other cubic channels", "design": {"channel": "InP", "host": "Dy", "guest": "Mg", "share": 0.2, "nitrogen": 0}, "what": "one cell of amorphous Dy₀.₈Mg₀.₂O₁.₄", "formula": "Dy32Mg8O56", "method": "Quenched from the melt with the learned potential PET-MAD, which also gave the vibrations, and relaxed with its cell in r²SCAN (our DFT code). The gap with vibrations is from one snapshot, so its difference from the gap at rest is noisy. A gap is at Γ. It passes over one filled level for every 20 anions, and up to as many empty ones that are spread over fewer than ten atoms. The optical permittivity is from r²SCAN in VASP.", "check_against_measurements": {"summary": "This method failed its check, against internal photoemission from one group on 12 channels and photoemission from seven groups on silicon. Between channels, a change in the insulator's conduction edge over the channel's valence edge was 0.68 eV off (root mean square), where 0.5 was allowed and predicting no change gives 0.70. A change of insulator was 0.69 eV off for electrons, against 0.64, and 0.87 for holes, against 0.92. Without silica, both were about twice as far off as predicting no change. Against internal photoemission, the conduction edges of insulators other than silica lay 0.5 eV too low on silicon, on average, and 0.5 eV too high on germanium. Barriers for holes were 0.7 eV too high on average, and Al₂O₃'s and HfO₂'s on silicon 0.9 to 2.3 eV too high. Nine of the alloy channels weren't compared, SiGe among them. The channel's gap, which the barrier for electrons subtracts, is unchecked, as are the density, the permittivity and the bonds.", "properties": {}}, "known_limit": "Where our DFT code holds a lanthanide's 4f shell in the core, it uses pslibrary's PAW files with an added f projector. That projector was set by agreement with VASP, so a repeat in VASP isn't wholly independent.", "caveats": ["The learned potential treated Dy as Y. DFT has Dy with its 4f shell in the core, so the edges leave out any 4f levels.", "By our own rule, a cell is partly crystallised if its cations' strongest Bragg peak is over half a perfect crystal's. Glassy ones have 0.15 to 0.4 of it, and some lie between.", "The hybrid's gaps of these glasses can miss those of real films by about 2 eV either way. Silica's is 9.9 eV against a measured 8.9 (Afanas'ev and Stesmans, 2000)."], "quench_ps": 14.1, "partly_crystallised": true, "density_g_cm3": 7.834, "optical_permittivity_zz": 3.807, "gap_ev": {"r2scan": 4.083, "hse06": 5.068, "dielectric_dependent_pbe0": 5.916, "dielectric_dependent_pbe0_with_vibrations": 5.453}, "cations": {"Dy": {"anions_around": 6.281, "median_bond_angstrom": 2.284}, "Mg": {"anions_around": 5.0, "median_bond_angstrom": 2.039}}, "largest_force_left_ev_angstrom": 0.017, "structure_from_learned_potential": {"lattice_angstrom": [[11.049, 0.0, 0.0], [0.0, 11.049, 0.0], [0.0, 0.0, 11.049]], "sites_fractional": [["O", 0.8932, 0.6773, 0.8882], ["O", 0.802, 0.6829, 0.2571], ["Dy", 0.6444, 0.1153, 0.7417], ["Dy", 0.9196, 0.352, 0.9519], ["O", 0.6984, 0.997, 0.591], ["Mg", 0.9858, 0.6221, 0.5207], ["Mg", 0.9655, 0.5884, 0.2715], ["O", 0.0167, 0.703, 0.1268], ["Dy", 0.2868, 0.8501, 0.8487], ["Dy", 0.7395, 0.873, 0.2545], ["O", 0.0638, 0.1148, 0.2315], ["Dy", 0.3249, 0.1318, 0.3871], ["O", 0.9169, 0.9726, 0.8302], ["Dy", 0.5991, 0.354, 0.9102], ["Mg", 0.8827, 0.0922, 0.2286], ["O", 0.3581, 0.1038, 0.1995], ["Dy", 0.241, 0.346, 0.9094], ["O", 0.3631, 0.4423, 0.5003], ["O", 0.261, 0.4879, 0.7737], ["O", 0.0826, 0.4768, 0.9551], ["Dy", 0.0689, 0.1122, 0.7457], ["O", 0.1297, 0.5535, 0.5783], ["Mg", 0.4979, 0.4562, 0.3703], ["Dy", 0.1893, 0.111, 0.0734], ["Dy", 0.7315, 0.6339, 0.436], ["O", 0.3492, 0.1783, 0.9642], ["Dy", 0.8248, 0.0768, 0.971], ["O", 0.3465, 0.7756, 0.523], ["O", 0.678, 0.7883, 0.7394], ["O", 0.5689, 0.5009, 0.7637], ["Mg", 0.3028, 0.8273, 0.1014], ["O", 0.9024, 0.9588, 0.352], ["Dy", 0.8428, 0.8822, 0.6558], ["Dy", 0.0164, 0.109, 0.4468], ["Dy", 0.8168, 0.614, 0.0645], ["Mg", 0.1543, 0.5847, 0.0918], ["O", 0.0065, 0.9808, 0.5992], ["Dy", 0.442, 0.8291, 0.3483], ["O", 0.866, 0.2207, 0.1008], ["O", 0.307, 0.6662, 0.0281], ["Dy", 0.5239, 0.8553, 0.6163], ["Dy", 0.5225, 0.0444, 0.0934], ["Dy", 0.4184, 0.304, 0.1476], ["Dy", 0.6358, 0.1166, 0.4336], ["O", 0.691, 0.0755, 0.2428], ["O", 0.6755, 0.2487, 0.5824], ["O", 0.232, 0.9937, 0.729], ["O", 0.7716, 0.2309, 0.8523], ["O", 0.4846, 0.9898, 0.7485], ["O", 0.6295, 0.8028, 0.4288], ["O", 0.8447, 0.6934, 0.5927], ["O", 0.5908, 0.2385, 0.0764], ["O", 0.1376, 0.5232, 0.2669], ["O", 0.9036, 0.4712, 0.7144], ["Dy", 0.0714, 0.8695, 0.2679], ["Dy", 0.7543, 0.5963, 0.7699], ["O", 0.1622, 0.9141, 0.0318], ["O", 0.1822, 0.9938, 0.4227], ["Dy", 0.0667, 0.3335, 0.2512], ["O", 0.1148, 0.769, 0.7856], ["O", 0.2619, 0.8015, 0.265], ["O", 0.8563, 0.2354, 0.3669], ["O", 0.5478, 0.86, 0.1824], ["Mg", 0.4074, 0.5696, 0.8321], ["Mg", 0.3656, 0.1233, 0.7863], ["O", 0.7577, 0.4667, 0.9446], ["O", 0.6336, 0.6764, 0.0101], ["O", 0.4332, 0.7396, 0.7859], ["O", 0.8978, 0.45, 0.1607], ["O", 0.235, 0.239, 0.7315], ["O", 0.6377, 0.4751, 0.4851], ["O", 0.1685, 0.2639, 0.4141], ["O", 0.4266, 0.4436, 0.9877], ["O", 0.2149, 0.3148, 0.124], ["O", 0.0639, 0.2002, 0.9275], ["Dy", 0.7318, 0.3166, 0.2106], ["Dy", 0.9962, 0.8312, 0.9574], ["O", 0.4094, 0.9124, 0.9903], ["O", 0.0045, 0.2429, 0.6036], ["O", 0.9007, 0.506, 0.4224], ["Dy", 0.1951, 0.3685, 0.5889], ["O", 0.4331, 0.6195, 0.3132], ["Dy", 0.847, 0.354, 0.5492], ["Dy", 0.0741, 0.577, 0.7795], ["Dy", 0.2521, 0.6164, 0.4107], ["Dy", 0.172, 0.8678, 0.5718], ["O", 0.649, 0.011, 0.9372], ["O", 0.5717, 0.4469, 0.2045], ["O", 0.4681, 0.0082, 0.4557], ["O", 0.0749, 0.7425, 0.4251], ["Dy", 0.5748, 0.8307, 0.9028], ["O", 0.4939, 0.2618, 0.3592], ["O", 0.8801, 0.9325, 0.1026], ["Dy", 0.5205, 0.3809, 0.6152], ["Dy", 0.4841, 0.6052, 0.1173], ["O", 0.5021, 0.2487, 0.7648]]}, "structure_after_r2scan": {"lattice_angstrom": [[10.68, -0.252, -0.12], [-0.252, 11.171, -0.045], [-0.12, -0.045, 11.183]], "sites_fractional": [["O", 0.9008, 0.6737, 0.884], ["O", 0.799, 0.6805, 0.2532], ["Dy", 0.646, 0.1154, 0.7453], ["Dy", 0.9214, 0.3521, 0.9671], ["O", 0.6925, 0.9974, 0.5948], ["Mg", 0.9759, 0.6101, 0.5313], ["Mg", 0.9686, 0.5911, 0.2794], ["O", 0.0186, 0.704, 0.1243], ["Dy", 0.2942, 0.8689, 0.84], ["Dy", 0.7342, 0.8652, 0.25], ["O", 0.068, 0.1124, 0.2341], ["Dy", 0.3211, 0.1315, 0.3775], ["O", 0.917, 0.9703, 0.8254], ["Dy", 0.5988, 0.3553, 0.912], ["Mg", 0.8783, 0.0868, 0.2268], ["O", 0.3594, 0.1009, 0.1935], ["Dy", 0.2427, 0.3489, 0.9131], ["O", 0.3599, 0.4381, 0.5022], ["O", 0.2634, 0.487, 0.7758], ["O", 0.0863, 0.4787, 0.9564], ["Dy", 0.0626, 0.116, 0.7415], ["O", 0.1357, 0.557, 0.5782], ["Mg", 0.496, 0.4497, 0.377], ["Dy", 0.1867, 0.1089, 0.0715], ["Dy", 0.7193, 0.6331, 0.4273], ["O", 0.3484, 0.1815, 0.9637], ["Dy", 0.8438, 0.0807, 0.9686], ["O", 0.3422, 0.7784, 0.5242], ["O", 0.6783, 0.7867, 0.7422], ["O", 0.5655, 0.499, 0.7675], ["Mg", 0.3144, 0.8262, 0.098], ["O", 0.8955, 0.959, 0.3506], ["Dy", 0.8372, 0.8807, 0.6488], ["Dy", 0.0131, 0.1088, 0.4455], ["Dy", 0.8246, 0.6125, 0.0614], ["Mg", 0.1563, 0.5874, 0.0972], ["O", 0.0027, 0.9846, 0.5947], ["Dy", 0.4381, 0.8338, 0.3515], ["O", 0.8744, 0.2221, 0.1128], ["O", 0.3164, 0.6612, 0.0343], ["Dy", 0.5208, 0.8541, 0.6218], ["Dy", 0.5301, 0.0481, 0.0929], ["Dy", 0.4238, 0.305, 0.1489], ["Dy", 0.6405, 0.1118, 0.4337], ["O", 0.6834, 0.0627, 0.2399], ["O", 0.6675, 0.2437, 0.5845], ["O", 0.226, 0.0044, 0.7216], ["O", 0.7776, 0.2324, 0.8577], ["O", 0.4752, 0.9877, 0.75], ["O", 0.6344, 0.8102, 0.4251], ["O", 0.8333, 0.6956, 0.5836], ["O", 0.5983, 0.2443, 0.0795], ["O", 0.1404, 0.5205, 0.2675], ["O", 0.9101, 0.4899, 0.6889], ["Dy", 0.0684, 0.8653, 0.2704], ["Dy", 0.7555, 0.5976, 0.7615], ["O", 0.1739, 0.9148, 0.0174], ["O", 0.1769, 0.9872, 0.4197], ["Dy", 0.0675, 0.329, 0.2504], ["O", 0.1168, 0.7736, 0.7748], ["O", 0.2587, 0.7985, 0.2581], ["O", 0.8466, 0.2296, 0.3709], ["O", 0.5335, 0.841, 0.1778], ["Mg", 0.4119, 0.5751, 0.8415], ["Mg", 0.361, 0.1303, 0.7862], ["O", 0.767, 0.4686, 0.9335], ["O", 0.6386, 0.6752, 0.0111], ["O", 0.4319, 0.7428, 0.7883], ["O", 0.8963, 0.4504, 0.1596], ["O", 0.2319, 0.2466, 0.7345], ["O", 0.6393, 0.4708, 0.4997], ["O", 0.1663, 0.2621, 0.4155], ["O", 0.4306, 0.4423, 0.9938], ["O", 0.214, 0.3123, 0.1247], ["O", 0.0546, 0.1939, 0.9288], ["Dy", 0.7359, 0.3219, 0.2197], ["Dy", 0.9975, 0.8339, 0.9513], ["O", 0.4202, 0.9147, 0.9867], ["O", 0.9983, 0.2449, 0.6015], ["O", 0.8889, 0.5029, 0.4161], ["Dy", 0.1865, 0.3699, 0.5916], ["O", 0.4444, 0.6204, 0.3298], ["Dy", 0.8382, 0.3563, 0.5445], ["Dy", 0.083, 0.5807, 0.7811], ["Dy", 0.2528, 0.6133, 0.4183], ["Dy", 0.1635, 0.867, 0.5706], ["O", 0.6566, 0.015, 0.9376], ["O", 0.5769, 0.4517, 0.2143], ["O", 0.4623, 0.0113, 0.4509], ["O", 0.0639, 0.7319, 0.4198], ["Dy", 0.5829, 0.8289, 0.9084], ["O", 0.4969, 0.2608, 0.353], ["O", 0.8849, 0.9323, 0.0983], ["Dy", 0.514, 0.3772, 0.6215], ["Dy", 0.4907, 0.6127, 0.1314], ["O", 0.505, 0.2459, 0.7685]]}, "run_times": ["r²SCAN and HSE06 on the channel's crystal in our DFT code (8 atoms): 28 s on 16 vCPUs (AMD EPYC).", "melt, quench and vibrations of the glass with PET-MAD, 6 runs (96 atoms): 2,315 to 2,962 s each on 4 vCPUs (AMD EPYC).", "r²SCAN relaxation of the glass in our DFT code, 6 runs (96 atoms): 80 to 726 s each on 16 vCPUs (AMD EPYC, Intel Xeon).", "levels of the glass in our DFT code, once with HSE06 and twice with dielectric-dependent PBE0, 6 runs (96 atoms): 178 to 301 s each on 16 vCPUs (AMD EPYC, Intel Xeon).", "melt and quench of the insulator on the channel with PET-MAD, 10 runs (244 atoms): 719 to 1,445 s each on 16 vCPUs (AMD EPYC, Intel Xeon).", "r²SCAN relaxation of the stack in our DFT code, 10 runs (244 atoms): 234 to 783 s each on 16 vCPUs (AMD EPYC, Intel Xeon)."]}